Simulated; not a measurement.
{"formula": "Ca2CoTeO6", "space_group": "P2_1/c", "property": "surface energy and band edges", "of": {"face": "(0 1 0)", "termination": "O, with O at 0.52 Å beneath it as cut"}, "method": {"name": "r²SCAN+U (U = 2.3 eV on Co) on a slab, with HSE06 for the band edges that are marked so", "program": "dft", "known_error": "Magnets with a gap are untested, and on ten faces of other crystals ionisation energies were on average 0.8 eV too low in r²SCAN and 0.4 eV off in HSE06, and up to 1.7 and 1.1 too low. No slab in those tests had a U."}, "notes": ["The slab was started in the crystal's magnetic order, and no other was tried at the face.", "The band edges are the crystal's own, and leave out the face's states in the gap.", "The moments are sizes, for each element's outermost atoms, however deep those lie. Each is within a sphere whose radius is about 0.4 of its atom's shortest bond, so a change in that bond at the face changes the value by that alone.", "The cut isn't flat, but goes round some atoms.", "The cut breaks 19.0 Ca–O (2.35 to 2.75 Å) and 9.5 Co–O (2.12 to 2.14 Å) bonds per nm², for the two new faces together.", "The slab is bare and stoichiometric. A learned potential (PET-OMat) chose its cut and starting positions, from which r²SCAN+U relaxed it, with its middle held. A reconstruction may have been missed.", "The values leave out spin–orbit coupling.", "The remaining notes are on the crystal's structure and ground state.", "In our tests on oxides, the gap in r²SCAN with a U missed measured ones by 0.5 eV on average, and was about as often too wide as too narrow.", "r²SCAN+U can choose the wrong magnetic order, or give one to a crystal that really has none."], "caution": "Some of these results are doubtful; see the notes after them.", "structure": {"cell": {"a": 5.45, "b": 5.613, "c": 9.418, "beta": 125.03}, "sites": [["Ca", "4e", 0.2348, 0.0548, 0.7487], ["Co", "2a", 0, 0, 0], ["Te", "2d", 0.5, 0, 0.5], ["O", "4e", 0.1676, 0.1914, 0.454], ["O", "4e", 0.2607, 0.7168, 0.4468], ["O", "4e", 0.3568, 0.0331, 0.2602]], "relaxed_in": "r²SCAN+U (U = 2.3 eV on Co)", "starting_structure": "a calculated one from the Materials Project", "slab": {"atoms": 120, "thickness_A": 16.8, "surface_cell": {"a": 7.71, "b": 10.9, "gamma": 90.3}}}, "values": {"surface_energy_J_per_m2": 1.29, "ionisation_energy_eV": 6.73, "electron_affinity_eV": 3.95, "ionisation_energy_hse06_eV": 7.24, "electron_affinity_hse06_eV": 3.66, "gap_at_face_eV": 2.65, "filled_surface_states_above_valence_top_eV": 0.13, "tensile_surface_stress_averaged_over_directions_N_per_m": 0.0, "outer_atoms_move_out_from_slab_middle_A": {"O": -0.13}, "moment_within_spheres_of_topmost_atoms_μB": {"Co": 2.47}, "their_moment_within_spheres_in_the_crystal_μB": {"Co": 2.62}}, "ground_state": {"method": "r²SCAN+U", "program": "dft", "energy_above_hull_meV_per_atom": 0, "magnetic_order": "antiferromagnetic"}, "notes_on_the_results": {"notes": ["In HSE06 the crystal and the slab may have their open shells in different states, so its band edges are less sure.", "In the slab's middle, the orbitals that have a U started from the crystal's own filling. Near its faces they went on from a thinner slab's, which had started from that too. The free atoms were slightly shaken. Some or all of the outer Co ions ended in another filling than the crystal's. The outer ions' other fillings weren't searched, and one may lie lower."]}, "run_times": {"this_property": ["The learned potential PET-OMat, first guess at the structure, which DFT may not use (40 atoms): 11 s on 4 vCPUs (AMD EPYC).", "The learned potential PET-OMat, screening and relaxations of candidate slabs, 6 runs: from 10 s (at most 96 atoms) to 15 min (at most 200 atoms, 8 faces) on 16 vCPUs (AMD EPYC), summing to 29 min.", "r²SCAN+U relaxation in a fixed cell, 12 runs (spin-polarised): from 98 s (40 atoms, 30 k-points, 5 steps) to 23 min (120 atoms, 3 k-points, cell with vacuum, 16 steps) on 16 vCPUs (AMD EPYC), summing to 89 min.", "r²SCAN+U single point, 17 runs (spin-polarised): from 25 s (40 atoms, 30 k-points) to 8.0 min (120 atoms, 16 k-points, cell with vacuum) on 16 vCPUs (AMD EPYC), summing to 40 min.", "r²SCAN+U single point (200 atoms, 8 k-points, spin-polarised, cell with vacuum): 8.0 min on 32 vCPUs (AMD EPYC).", "r²SCAN+U single point with band energies (200 atoms, 8 k-points, bands at 17 k-points, spin-polarised, cell with vacuum): 18 min on 32 vCPUs (AMD EPYC).", "r²SCAN+U single point with band energies, 4 runs (spin-polarised): from 26 s (40 atoms, 16 k-points, bands at 1 k-point) to 13 min (120 atoms, 16 k-points, bands at 20 k-points, cell with vacuum) on 16 vCPUs (AMD EPYC), summing to 33 min.", "HSE06 single point (40 atoms, 16 k-points, spin-polarised): 59 s on 32 vCPUs (AMD EPYC).", "HSE06 single point, with its SCF unconverged, 3 runs (spin-polarised, cell with vacuum): from 14 min (80 atoms, 9 k-points) to 35 min (120 atoms, 3 k-points) on 32 vCPUs, summing to 79 min.", "HSE06 single point, out of memory (120 atoms, 3 k-points, spin-polarised, cell with vacuum): 18 s on 16 vCPUs (AMD EPYC).", "HSE06 single point, 2 runs (80 atoms, 4 k-points, spin-polarised, cell with vacuum): 3.0 to 3.3 h each on 32 vCPUs (AMD EPYC).", "Together these used 310 vCPU-hours.", "These runs were for 4 cuts of its faces together."]}}